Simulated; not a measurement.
{"formula": "BaEu2V2O8", "space_group": "R-3m", "property": "magnetocrystalline anisotropy and orbital moments", "method": {"name": "r²SCAN with spin–orbit coupling, by second variation with a local stand-in for r²SCAN's exchange–correlation kernel in the spins' response, and then self-consistently", "program": "dft", "known_error": "On insulators of Gd and Eu in our tests, the results that passed our checks missed the measured anisotropy by up to 0.4 meV for each such atom."}, "notes": ["The finest k-mesh has 864 points, with 108 empty bands and a smearing of 0.05 eV.", "The remaining notes are on the crystal's structure and ground state.", "r²SCAN can make the volume of a compound of divalent Eu 5% too small.", "r²SCAN puts europium's filled 4f states too high, so the real gap may be much wider than r²SCAN's.", "r²SCAN can choose the wrong magnetic order, or give one to a crystal that really has none."], "caution": "The crystal's structure or ground state is in some doubt; see the notes after the results.", "structure": {"cell": {"a": 5.615, "c": 20.247}, "sites": [["Ba", "3a", 0, 0, 0], ["Eu", "6c", 0, 0, 0.2027], ["V", "6c", 0, 0, 0.4092], ["O", "6c", 0, 0, 0.3244], ["O", "18h", 0.168, 0.832, 0.1059]], "relaxed_in": "r²SCAN", "starting_structure": "a calculated one from the Open Quantum Materials Database"}, "values": {}, "ground_state": {"method": "r²SCAN", "program": "dft", "energy_above_hull_meV_per_atom": 18, "magnetic_order": "ferromagnetic"}, "notes_on_the_results": {"notes": ["None of the figures below is given as a value, since in r²SCAN Eu's f shell has an orbital moment of 0.17 μB against its spin, so it isn't just half filled, and semilocal functionals misjudge f levels that lie so near the Fermi level.", "Spin–orbit coupling is added to the collinear state by second variation, and then self-consistently. In r²SCAN the spin moments within atomic spheres are Eu 6.65, V 0.11 μB. The net spin moment gives μ₀M = 0.89 T. Without spin–orbit coupling, and on a rough k-mesh, the gap is about 0.4 eV. With the coupling, the narrowest in the self-consistent runs is 0.19 eV.", "The spins come out lying in the plane at right angles to c. Along c they cost 0.80 meV per magnetic atom more, so K = −1.40 MJ/m³, to within about 0.01 from the k-points and their smearing.", "Orbital moments within atomic spheres, in second variation, with the spins along c and then along a, and positive where parallel to the atom's spin: Eu −0.148 and −0.168; V 0.016 and 0.008 μB.", "The remaining notes are on the crystal's structure and ground state.", "Going by its formulas, the lowest mixture of competing phases holds more trivalent Eu than the crystal does. r²SCAN binds that ion too weakly, and so puts the crystal too low against that mixture."]}, "run_times": {"this_property": ["r²SCAN single point with force-theorem magnetic anisotropy (13 atoms, 108 k-points, spin-polarised): 2.3 min on 4 vCPUs (Intel Xeon).", "r²SCAN single point with force-theorem magnetic anisotropy (13 atoms, 108 k-points, 864-point k-mesh for the non-self-consistent bands, spin-polarised): 34 s on 16 vCPUs (AMD EPYC).", "pymatgen, Ewald sums of magnetic dipoles: 1 s on 4 vCPUs (AMD EPYC).", "r²SCAN+SOC single point, 2 runs (13 atoms, 864 k-points): 8.0 to 30 min each on 16 vCPUs (Intel Xeon).", "Together these used 10 vCPU-hours."]}}